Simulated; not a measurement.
{"conductor": "W (bcc)", "boundary": "Σ9 (114)[1-10] symmetric tilt boundary", "disorientation_deg": 38.9, "guest": "Cl", "series": ["The resistance that guests add to the Σ9 (114)[1-10] symmetric tilt boundary of W (bcc)", "The resistance that Cl adds to conductors' grain boundaries"], "method": "Landauer transmission at zero bias between two semi-infinite perfect crystals, from plane-wave PAW DFT in our DFT code, in r²SCAN, PBEsol, LAK (the meta-GGA of Lebeda, Aschebrock and Kümmel) and PBEsol+SOC (with spin–orbit coupling), all on one structure. The junction's potential comes from a slab of 66 atoms, with about 15 Å or more of each crystal, k-points that span 38 Å or more, a Gaussian smearing of 0.1 eV and no search for lower electronic states. Each crystal's potential comes from a bulk run of its own. The plane waves fade out smoothly around 360 eV in r²SCAN, 390 eV in PBEsol, 570 eV in LAK and 390 eV in PBEsol+SOC. The conductance per area, G, is averaged over the electrons' energies at 300 K, with the atoms at rest, and is summed over 1,393 inequivalent k-points in r²SCAN, which the program refined. With G₁ and G₂ the perfect crystals' ballistic conductances, the specific resistance is 1/G − (1/G₁ + 1/G₂)/2, a formula that takes the arriving electrons' directions to be randomised. 1 fΩ m² is 10⁻¹⁵ Ω m². Those sizes and methods are of the cell with 4.69 guests per nm². The clean boundary has the same cutoffs, in its own repeat.", "structure_found_by": "The clean boundary is flat, ordered and at 0 K. 4,197 trials on interatomic potentials, ranked by the learned potential PET-MAD, proposed its forms. r²SCAN relaxed the best in a periodic bicrystal, whose boundaries are about 13 Å apart, and this is the lowest that ended soundly, or the simplest that ties with it. It was then set between two perfect crystals at r²SCAN's lattice, which were held at the offset of that bicrystal's grains, and r²SCAN relaxed the 19 Å between them again, in a slab with about 7 Å or more of each. At 1.17 guests per nm², a learned potential proposed the guest's sites, r²SCAN relaxed 7 of them, and the lowest sound one was taken. Each denser cell starts from that site in a smaller repeat, with no new search, so it needn't be the lowest form at its coverage, and whether it would form wasn't calculated. Every cell was relaxed as a bicrystal with guests at one of its two boundaries, whose grains could part and slide, and then between perfect crystals as the clean one was. The guests are an ordered array, and not a random one. The dilute guest had no moment over 0.1 μB, so no cell has spin.", "tests": "On 15 ordered grain boundaries in 11 conductors, 25 Å of each crystal in the slab changed the resistance by at most 0.5%. Relaxing a region about 10 Å thicker around each of those boundaries changed its resistance by at most 2%. As a second code, SIESTA with TBtrans repeated 200 of our smaller ordered boundaries in PBEsol, on the same structures and by the same formula. Of those, 95 had a guest, and 183 were drawn at random. It gave no result on 2 more. Our DFT code's whole resistance differed from SIESTA's by a median 1.3%, and by at most 20%. In seven null tests, in which the guest was the host's own atom in a shaken supercell, the resistance came within 1.5% of the clean boundary's, and our margin for a real change is twice that. Without the refined run, what the guests add in the main method moved by a median 0.2% of the clean boundary's resistance, and by at most 3%, in 51 cells of 19 cases. A null test at copper's coherent twin was then 3.6% off, so without that run the margin is 7% at a boundary that reflects under a tenth.", "lab_check": "We found no usable measurement of what a known amount of an impurity adds to a boundary's resistance. On elemental metals' clean boundaries this method missed its lab check, as in earlier studies, since real polycrystals resisted up to several times as much.", "the_dilute_site": {"about": "In r²SCAN, PBEsol and RPBE, on r²SCAN's structures, scaled to each method's lattice, at a fixed length and at 0 K. A negative energy favours the boundary over the guest's lowest site in the bulk. In 20 tests, twice the area moved such an energy by about 0.04 eV on average (3 to 6% of the mean size), and by 0.2 eV at most. The lab check above isn't of these energies.", "sort": "an added atom", "distance_from_the_boundary's_plane_A": 0.06, "segregation_energy_eV": {"r²SCAN": -3.21, "PBEsol": -2.85, "RPBE": -2.73}}, "by_coverage": [{"guests_per_nm2": 1.17, "guests'_spacing_along_their_rows_and_between_those_A": [9.0, 9.5], "doubts": ["Some of these results are doubtful; see the notes after them."], "results": {"r²SCAN": {"specific_resistance_fOhm_m2": 1.49, "conductance_per_fOhm_m2": 0.3786, "perfect_crystal's_ballistic_conductance_per_fOhm_m2": 0.87, "percent_of_channels_reflected": 56.5, "program's_estimate_of_the_k_sum's_error_in_the_conductance_percent": 0.8}, "PBEsol": {"specific_resistance_fOhm_m2": 1.37, "conductance_per_fOhm_m2": 0.4139, "perfect_crystal's_ballistic_conductance_per_fOhm_m2": 0.953, "percent_of_channels_reflected": 56.6, "program's_estimate_of_the_k_sum's_error_in_the_conductance_percent": 0.8}, "LAK": {"specific_resistance_fOhm_m2": 1.72, "conductance_per_fOhm_m2": 0.3303, "perfect_crystal's_ballistic_conductance_per_fOhm_m2": 0.766, "percent_of_channels_reflected": 56.9, "program's_estimate_of_the_k_sum's_error_in_the_conductance_percent": 0.8}, "PBEsol+SOC": {"specific_resistance_fOhm_m2": 1.74, "conductance_per_fOhm_m2": 0.336, "perfect_crystal's_ballistic_conductance_per_fOhm_m2": 0.807, "percent_of_channels_reflected": 58.4, "program's_estimate_of_the_k_sum's_error_in_the_conductance_percent": 0.8}}, "clean_boundary's_specific_resistance_fOhm_m2": {"r²SCAN": 1.32, "PBEsol": 1.22, "LAK": 1.54, "PBEsol+SOC": 1.6}, "added_resistance_fOhm_m2": {"r²SCAN": 0.17, "PBEsol": 0.14, "LAK": 0.18, "PBEsol+SOC": 0.14}, "added_as_percent_of_the_clean": {"r²SCAN": 13, "PBEsol": 12, "LAK": 12, "PBEsol+SOC": 9}, "agreement": "All 4 methods with a value have it raise the resistance, by 9% to 13%.", "in_r²SCAN": {"guest's_neighbours_within_1.25_times_its_shortest_bonds_A": {"W": [2.35, 2.44, 2.45, 2.51, 2.52, 2.54, 2.87]}, "widening_over_the_clean_boundary_A": 0.11, "grains'_slide_from_the_start_A": 0.04, "largest_change_in_a_distance_under_3.5_A_from_the_start_A": 0.04, "guest's_Bader_charge_e": -0.94}, "notes_on_the_results": {"doubts": ["In r²SCAN and PBEsol and LAK and PBEsol+SOC this cell or the clean one lacks the second, refined self-consistent run, so their difference is less sure.", "In the transmission's longer slab r²SCAN leaves a force of 0.12 eV/Å on a relaxed atom."]}}, {"guests_per_nm2": 2.35, "guests'_spacing_along_their_rows_and_between_those_A": [5.3, 8.1], "doubts": ["Some of these results are doubtful; see the notes after them."], "results": {"r²SCAN": {"specific_resistance_fOhm_m2": 1.73, "conductance_per_fOhm_m2": 0.3475, "perfect_crystal's_ballistic_conductance_per_fOhm_m2": 0.87, "percent_of_channels_reflected": 60.0, "program's_estimate_of_the_k_sum's_error_in_the_conductance_percent": 0.7}, "PBEsol": {"specific_resistance_fOhm_m2": 1.6, "conductance_per_fOhm_m2": 0.3774, "perfect_crystal's_ballistic_conductance_per_fOhm_m2": 0.951, "percent_of_channels_reflected": 60.3, "program's_estimate_of_the_k_sum's_error_in_the_conductance_percent": 0.7}, "LAK": {"specific_resistance_fOhm_m2": 1.94, "conductance_per_fOhm_m2": 0.3079, "perfect_crystal's_ballistic_conductance_per_fOhm_m2": 0.765, "percent_of_channels_reflected": 59.8, "program's_estimate_of_the_k_sum's_error_in_the_conductance_percent": 0.8}, "PBEsol+SOC": {"specific_resistance_fOhm_m2": 1.95, "conductance_per_fOhm_m2": 0.3133, "perfect_crystal's_ballistic_conductance_per_fOhm_m2": 0.807, "percent_of_channels_reflected": 61.2, "program's_estimate_of_the_k_sum's_error_in_the_conductance_percent": 0.8}}, "clean_boundary's_specific_resistance_fOhm_m2": {"r²SCAN": 1.32, "PBEsol": 1.22, "LAK": 1.54, "PBEsol+SOC": 1.6}, "added_resistance_fOhm_m2": {"r²SCAN": 0.4, "PBEsol": 0.37, "LAK": 0.4, "PBEsol+SOC": 0.36}, "added_as_percent_of_the_clean": {"r²SCAN": 31, "PBEsol": 30, "LAK": 26, "PBEsol+SOC": 22}, "agreement": "All 4 methods with a value have it raise the resistance, by 22% to 31%.", "in_r²SCAN": {"guest's_neighbours_within_1.25_times_its_shortest_bonds_A": {"W": [2.35, 2.43, 2.45, 2.45, 2.55, 2.55, 2.86]}, "widening_over_the_clean_boundary_A": 0.2, "grains'_slide_from_the_start_A": 0.08, "largest_change_in_a_distance_under_3.5_A_from_the_start_A": 0.21, "guest's_Bader_charge_e": -0.93}, "notes_on_the_results": {"doubts": ["In r²SCAN and PBEsol and LAK and PBEsol+SOC this cell or the clean one lacks the second, refined self-consistent run, so their difference is less sure.", "In the transmission's longer slab r²SCAN leaves a force of 0.10 eV/Å on a relaxed atom."]}}, {"guests_per_nm2": 4.69, "guests'_spacing_along_their_rows_and_between_those_A": [4.5, 4.8], "doubts": ["Some of these results are doubtful; see the notes after them."], "results": {"r²SCAN": {"specific_resistance_fOhm_m2": 1.74, "conductance_per_fOhm_m2": 0.3462, "perfect_crystal's_ballistic_conductance_per_fOhm_m2": 0.869, "percent_of_channels_reflected": 60.2, "program's_estimate_of_the_k_sum's_error_in_the_conductance_percent": 0.7}, "PBEsol": {"specific_resistance_fOhm_m2": 1.6, "conductance_per_fOhm_m2": 0.3772, "perfect_crystal's_ballistic_conductance_per_fOhm_m2": 0.952, "percent_of_channels_reflected": 60.4, "program's_estimate_of_the_k_sum's_error_in_the_conductance_percent": 0.7}, "LAK": {"specific_resistance_fOhm_m2": 1.88, "conductance_per_fOhm_m2": 0.3136, "perfect_crystal's_ballistic_conductance_per_fOhm_m2": 0.765, "percent_of_channels_reflected": 59.0, "program's_estimate_of_the_k_sum's_error_in_the_conductance_percent": 0.7}, "PBEsol+SOC": {"specific_resistance_fOhm_m2": 1.7, "conductance_per_fOhm_m2": 0.3397, "perfect_crystal's_ballistic_conductance_per_fOhm_m2": 0.807, "percent_of_channels_reflected": 57.9, "program's_estimate_of_the_k_sum's_error_in_the_conductance_percent": 0.7}}, "clean_boundary's_specific_resistance_fOhm_m2": {"r²SCAN": 1.32, "PBEsol": 1.22, "LAK": 1.54, "PBEsol+SOC": 1.6}, "added_resistance_fOhm_m2": {"r²SCAN": 0.41, "PBEsol": 0.38, "LAK": 0.34, "PBEsol+SOC": 0.11}, "added_as_percent_of_the_clean": {"r²SCAN": 31, "PBEsol": 31, "LAK": 22, "PBEsol+SOC": 7}, "agreement": "All 4 methods with a value have it raise the resistance, by 7% to 31%.", "in_r²SCAN": {"guest's_neighbours_within_1.25_times_its_shortest_bonds_A": {"W": [2.31, 2.32, 2.37, 2.4, 2.43]}, "widening_over_the_clean_boundary_A": 0.53, "grains'_slide_from_the_start_A": 0.79, "largest_change_in_a_distance_under_3.5_A_from_the_start_A": 1.24, "guest's_Bader_charge_e": -0.94}, "notes_on_the_results": {"doubts": ["From its start at the searched site the grains slid by 0.8 Å, and neighbours' distances changed by up to 1.2 Å. So the boundary has changed its form, and the added resistance includes that.", "The methods differ by more than twofold on what the guest adds, so its size is unsettled.", "In r²SCAN and PBEsol and LAK and PBEsol+SOC this cell or the clean one lacks the second, refined self-consistent run, so their difference is less sure.", "In the transmission's longer slab r²SCAN leaves a force of 0.10 eV/Å on a relaxed atom."]}}], "the_boundary": {"about": "In r²SCAN, for the clean boundary in the periodic bicrystal. A bond joins atoms within 3.83 Å. An atom is disturbed if its neighbours lie, as a root mean square, over a tenth of the shortest bond from their places in either grain.", "lattice_constants_A": [3.169, 3.169, 3.169], "energy_J_m2": 2.654, "excess_volume_A3_per_A2": 0.35, "repeat's_area_A2": 21.3, "the_boundary's_plane_is": "no mirror or glide plane", "disturbed_atoms_per_nm2": 28.2, "net_bonds_missing_per_nm2": 14.1, "shortest_distances_A": {"bicrystal": {"W–W": 2.59}, "bulk": {"W–W": 2.74}}}, "structure_at_4.69_guests_per_nm2": {"guest's_place_among_the_atoms_between_counted_from_0": 14, "repeat_in_the_plane_A": [[4.4816, 0.0, 0.0], [-2.2408, 4.7535, 0.0]], "lower_crystal": {"fills_the_heights_below_A": 3.234, "vectors_A": [[-4.4816, 0.0, 0.0], [-2.2408, -4.7535, 0.0], [2.2408, 2.1127, 0.7469]], "atoms_A": [["W", 1.126, 2.408, 6.595]]}, "atoms_between_A": [["W", 1.126, 3.464, 3.6], ["W", 1.126, 0.822, 4.352], ["W", -1.115, 2.936, 5.1], ["W", 3.366, 0.297, 5.851], ["W", 1.126, 2.41, 6.591], ["W", -1.115, 4.521, 7.343], ["W", 3.367, 1.884, 8.094], ["W", 1.126, 3.99, 8.835], ["W", 1.13, 1.358, 9.569], ["W", -1.109, 3.469, 10.336], ["W", 3.368, 0.839, 11.047], ["W", 1.181, 2.941, 11.836], ["W", 1.068, 0.329, 12.521], ["W", 3.388, 2.18, 13.361], ["Cl", 0.371, 3.981, 13.842], ["W", 1.306, 2.057, 15.001], ["W", 3.647, 0.007, 15.766], ["W", -0.919, 2.615, 16.468], ["W", 1.366, 0.493, 17.183], ["W", 1.353, 3.161, 17.953], ["W", 3.604, 1.054, 18.694], ["W", -0.882, 3.688, 19.451], ["W", 1.357, 1.568, 20.173], ["W", 1.357, 4.209, 20.938], ["W", -0.884, 2.094, 21.681], ["W", -0.883, 4.737, 22.431]], "upper_crystal": {"fills_the_heights_above_A": 22.797, "vectors_A": [[4.4816, 0.0, 0.0], [2.2408, 4.7535, 0.0], [-2.2408, -2.1127, 0.7469]], "atoms_A": [["W", 1.358, 1.567, 20.182]]}}, "run_times": ["r²SCAN relaxation between two leads, in our DFT code, 2 runs (43 to 44 atoms): 42 to 151 s each on 16 vCPUs (AMD EPYC).", "r²SCAN relaxation of a bicrystal and its third vector, in our DFT code, 2 runs (136 to 137 atoms): 104 to 151 s each on 32 vCPUs (Intel Xeon).", "r²SCAN relaxation between two leads, in our DFT code, 2 runs (87 to 173 atoms): 358 to 381 s each on 32 vCPUs (AMD EPYC, Intel Xeon).", "r²SCAN transmission in our DFT code, 2 runs (131 to 261 atoms): 5,746 to 19,656 s each on 32 vCPUs (Intel Xeon).", "PBEsol transmission in our DFT code, 2 runs (131 to 261 atoms): 4,972 to 13,697 s each on 32 vCPUs (AMD EPYC, Intel Xeon).", "LAK transmission in our DFT code, in which at least one calculation stopped for want of memory (261 atoms): 1,100 s on 32 vCPUs (Intel Xeon).", "LAK transmission in our DFT code (261 atoms): 678 s on one H100.", "PBEsol+SOC transmission in our DFT code, 3 runs (65 to 261 atoms): 164 to 5,581 s each on one H100.", "r²SCAN transmission in our DFT code, 2 runs (65 to 66 atoms): 1,056 to 2,006 s each on 16 vCPUs (AMD EPYC, Intel Xeon).", "PBEsol transmission in our DFT code, 2 runs (65 to 66 atoms): 946 to 1,052 s each on 16 vCPUs (AMD EPYC, Intel Xeon 6975P-C).", "LAK transmission in our DFT code, 2 runs (65 to 66 atoms): 1,967 to 3,155 s each on 16 vCPUs (Intel Xeon).", "r²SCAN relaxation of a bicrystal and its third vector, in our DFT code, 4 runs (34 to 69 atoms): 67 to 274 s each on 16 vCPUs (AMD EPYC, Intel Xeon, Intel Xeon 6975P-C).", "LAK transmission in our DFT code (131 atoms): 3,779 s on 32 vCPUs (Intel Xeon).", "PBEsol+SOC transmission in our DFT code (66 atoms): 3,745 s on 32 vCPUs (AMD EPYC)."]}